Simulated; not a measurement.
{"formula": "Sr2ScRh4As3", "space_group": "P-4m2", "property": "relaxed structure and formation energy", "method": {"name": "r²SCAN", "program": "dft", "known_error": "On compounds other than oxides and halides in our tests, it missed measured formation enthalpies by 0.06 eV per atom and volumes by 1.6% on average. Its competing phases and elements may have used any of our builds. Put on one zero, their energies agreed within 0.13 meV per atom in nine of ten, but about one magnetic run in fifty ended in another state."}, "notes": ["A learned potential took the relaxation's first steps, and DFT finished it. No distortion of lower symmetry was looked for, except any that an order of spins or orbitals brings, so the crystal may be unstable against one.", "The hull is built from a list of measured and predicted phases of these elements, in the same method. Most of those were relaxed by a learned potential and then loosely by DFT, which in a few left the potential's cell as it was.", "In our tests the cohesive energies of 22 transition metals missed by 0.4 eV per atom on average, and a compound carries its elements' errors in proportion.", "The states at the Fermi level are averaged over about 0.1 eV.", "A label such as Rh1 counts that element's sites, in the structure's order.", "Our list of phases has no other structure of this formula, so none was compared."], "structure": {"cell": {"a": 4.164, "c": 10.932}, "sites": [["Sr", "2g", 0, 0.5, 0.2597], ["Sc", "1a", 0, 0, 0], ["Rh", "1c", 0.5, 0.5, 0.5], ["Rh", "1d", 0, 0, 0.5], ["Rh", "2g", 0, 0.5, 0.8547], ["As", "1b", 0.5, 0.5, 0], ["As", "2g", 0, 0.5, 0.6286]], "relaxed_in": "r²SCAN", "before_relaxation": {"source": "a calculated one from the Alexandria database", "space_group": "P-4m2", "cell": {"a": 4.187, "c": 11.064}, "sites": [["Sr", "2g", 0, 0.5, 0.2598], ["Sc", "1a", 0, 0, 0], ["Rh", "1c", 0.5, 0.5, 0.5], ["Rh", "1d", 0, 0, 0.5], ["Rh", "2g", 0, 0.5, 0.8546], ["As", "1b", 0.5, 0.5, 0], ["As", "2g", 0, 0.5, 0.6287]]}}, "values": {"formation_energy_eV_per_atom": -0.932, "energy_above_hull_meV_per_atom": 57, "cohesive_energy_eV_per_atom": 4.73, "band_gap_eV": 0.0, "states_at_fermi_level_per_eV_per_atom": 0.39, "unenhanced_sommerfeld_coefficient_mJ_per_K2_per_mol_of_atoms": 0.91, "density_g_per_cm3": 7.5, "volume_Å3_per_atom": 18.96, "magnetic_order": "none", "dimensions_of_bonding": 3, "is_polar": false, "nearest_neighbours_Å": {"Rh–As": 2.47, "Sc–Rh": 2.62, "Sr–As": 3.19}, "neighbours": {"Sr": "6 As (4 at 3.19 and 2 at 3.52 Å), 8 Rh (4 at 3.20 and 4 at 3.35 Å) and 2 Sc at 3.52 Å [SrAs₆ trigonal prism; 1 more As at 4.03 Å]", "Sc": "4 Rh at 2.62 Å and 4 As at 2.94 Å", "Rh1 and Rh2": "4 As at 2.51 Å and 4 Rh at 2.94 Å [RhAs₄ tetrahedron]", "Rh3": "3 As (1 at 2.47 and 2 at 2.62 Å), 2 Sc at 2.62 Å and 4 Sr at 3.20 Å", "As1": "4 Rh at 2.62 Å, 4 Sc at 2.94 Å and 4 Sr at 3.52 Å", "As2": "5 Rh (1 at 2.47 and 4 at 2.51 Å) and 4 Sr at 3.19 Å"}, "lowest_mixture_of_other_formulas": [{"formula": "SrRhAs", "space_group": "P2_13", "share_of_atoms": 0.525, "formation_energy_eV_per_atom": -0.998, "structure_is_from": "OQMD"}, {"formula": "Sc2Rh5As", "space_group": "Pbam", "share_of_atoms": 0.2, "formation_energy_eV_per_atom": -0.863, "structure_is_from": "Alexandria"}, {"formula": "ScRhAs", "space_group": "P-62m", "share_of_atoms": 0.15, "formation_energy_eV_per_atom": -1.21, "structure_is_from": "OQMD"}, {"formula": "SrRh2As2", "space_group": "I4/mmm", "share_of_atoms": 0.125, "formation_energy_eV_per_atom": -0.89, "structure_is_from": "the Materials Project"}], "energy_above_that_mixture_meV_per_atom": 57}, "notes_on_the_results": {"notes": ["Through its 6 As, Sr shares faces with 2 Sr, edges with 2 Sr, 2 Sc and 9 Rh, and corners with 8 Sr (Sr–As–Sr 131 to 135°), 4 Sc and 10 Rh. Through its 4 As, Sc shares edges with 4 Sr, 4 Sc and 4 Rh, and corners with 8 Sr, 4 Sc (Sc–As–Sc 180°) and 8 Rh. Through their 4 As, Rh1 and Rh2 each share edges with 4 Sr and 4 Rh, and corners with 8 Sr and 8 Rh (Rh–As–Rh 112 to 124°). Through its 3 As, Rh3 shares edges with 5 Sr and 2 Sc, and corners with 2 Sr, 4 Sc and 10 Rh (Rh–As–Rh 105 to 124°).", "The formation energy is relative to fcc Sr (ferromagnetic in r²SCAN, unlike the real metal; the moments lower that metal by about 8 meV per Sr atom), hcp Sc (ferromagnetic in r²SCAN, unlike the real metal; the moments lower that metal by about 40 meV per Sc atom), fcc Rh and black As (not its usual form).", "No lower state came from starting with parallel or opposed spins."]}, "run_times": {"relaxation_and_ground_state": ["The learned potential PET-MAD, first guess at the structure, which DFT may not use (10 atoms): 10 s on 4 vCPUs (AMD EPYC).", "r²SCAN single point, 9 runs (10 atoms): from 11 s (216 k-points, light settings) to 23 s (196 k-points, spin-polarised, light settings) on 4 vCPUs (AMD EPYC), summing to 2.4 min.", "r²SCAN single point, 3 runs (20 atoms, spin-polarised, light settings): from 19 s (98 k-points) to 31 s (108 k-points) on 16 vCPUs (AMD EPYC), summing to 80 s.", "r²SCAN relaxation (10 atoms, 196 k-points, 5 steps): 27 s on 4 vCPUs (AMD EPYC).", "r²SCAN single point with band energies (10 atoms, 256 k-points, bands at 115 k-points): 13 s on 16 vCPUs (AMD EPYC).", "Together these used 37 vCPU-minutes."]}}